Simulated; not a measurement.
{"formula": "Ba3InSb2O9", "space_group": "P-3m1", "property": "orbital make-up of the electronic states", "method": {"name": "r²SCAN, with Löwdin's projections of the states", "program": "our DFT code", "known_error": "In our tests on 61 crystals, our DFT code and VASP agreed within 0.05 eV on a centre and 1 point on a share nine times in ten, but another choice of orbitals often changes a share by 10 to 60% of itself, and typically moves a centre by 0.1 eV, or by 0.3 for an early metal's d and 0.7 for a metal's p."}, "notes": ["Our DFT code projects the states on free atoms' orbitals, made orthogonal by Löwdin's method, and our own script averages over energy, so counts and shares are approximate.", "A shell's centre is the mean energy of the middle 80% of its filled states, over all its element's atoms, and its marks are the means around their 10% and 90% points. Its count includes its share of the bonds, so a formally empty shell has one too.", "What a shell has below the lowest energy that is counted, as in the 2s bands of N, O and F, is left out, so its count can be short.", "Energies are from the Fermi level, and states are counted down to −12 eV, or −17 for Ba 5p, In 5s and Sb 5s. A shell may have gaps between its marks, so its centre is a mean and needn't be a level. Weight in a distant band can pull a mark far out, and the centre too.", "Densities of states are of both spins, and are converged to about 5%, except beside narrow peaks and in dips. Those at the Fermi level are averaged over about 0.1 eV, so beside a steep edge they take in its tail.", "The rest of the states lies in shells that aren't named, such as most elements' outer s, or in no orbital, as between the atoms. Most metals' empty p shells aren't projected on, so their neighbours' counts and shares take in part of that weight.", "The empty d shell of Ba is projected on for the shares, and not for the counts.", "The d shell of Ba is wide enough to take in part of the neighbours' states, so its weight at the Fermi level can be too high.", "These states are calculated without spin–orbit coupling, which would split Ba 5p, In 5p and Sb 5p."], "caution": "The crystal's structure or ground state is in some doubt; see the notes after the results.", "values": {"filled_shells": {"Ba 5p": {"electrons_per_atom": 5.9, "centre_eV": -13.46, "lower_mark_eV": -13.7, "upper_mark_eV": -12.7}, "In 5s": {"electrons_per_atom": 0.5, "centre_eV": -7.7, "lower_mark_eV": -10.6, "upper_mark_eV": -1.8}, "In 5p": {"electrons_per_atom": 0.7, "centre_eV": -6.2, "lower_mark_eV": -8.6, "upper_mark_eV": -4.0}, "Sb 5s": {"electrons_per_atom": 0.9, "centre_eV": -9.3, "lower_mark_eV": -12.1, "upper_mark_eV": -0.9}, "Sb 5p": {"electrons_per_atom": 1.1, "centre_eV": -7.16, "lower_mark_eV": -9.0, "upper_mark_eV": -4.8}, "O 2p": {"electrons_per_atom": 5.1, "centre_eV": -4.72, "lower_mark_eV": -7.7, "upper_mark_eV": -3.5}}, "states_at_the_fermi_level_per_eV_per_atom": 0.049, "mean_states_per_eV_per_atom_in_ranges_from_the_fermi_level": {"−1.5 to 0 eV": 0.036, "−0.3 to 0 eV": 0.047, "0 to 0.3 eV": 0.056, "0 to 1.5 eV": 0.063}, "shares_at_the_fermi_level_percent": {"O 2p": 37, "Sb 5s": 35, "Sb 5p": 8, "In 5s": 5, "In 5p": 3, "the rest": 12}, "states_at_the_fermi_level_per_eV_per_atom_of_its_element": {"Ba 5d": 0.001, "In 5s": 0.034, "In 5p": 0.02, "Sb 5s": 0.13, "Sb 5p": 0.029, "O 2p": 0.03}}, "structure": {"cell": {"a": 5.911, "c": 7.238}, "sites": [["Ba", "1a", 0, 0, 0], ["Ba", "2d", "1/3", "2/3", 0.3352], ["In", "1b", 0, 0, 0.5], ["Sb", "2d", "1/3", "2/3", 0.8307], ["O", "3e", 0.5, 0, 0], ["O", "6i", 0.1718, 0.8282, 0.6745]], "relaxed_in": "r²SCAN", "starting_structure": "a calculated one from the Alexandria database"}, "ground_state": {"method": "r²SCAN", "program": "our DFT code", "energy_above_hull_meV_per_atom": 33, "magnetic_order": "none"}, "notes_on_the_results": {"notes": ["Within 1.5 eV of the Fermi level the density of states, per eV and atom and averaged over about 0.1 eV, is highest (0.15) at the upper end of that range. Within 1.5 eV of the Fermi level it is lowest (0.021) at the lower end of that range.", "The remaining notes are on the crystal's structure and ground state.", "By the formula's charges, its Sb has a partly filled s shell, so in the real crystal those ions may split into two valences and open a gap. In our tests BaBiO₃, SrBiO₃ and BiO₂ were metals with one Bi site, but had gaps in lower forms with two."]}, "run_times": {"this_property": ["Our DFT code, r²SCAN single point with density of states, 2 runs (15 atoms, 245 k-points, 1,521-point k-mesh for the density of states): 22 to 27 s each on 16 vCPUs (AMD EPYC).", "Of these, the runs added for the analysis of the shells (methods run: r²SCAN) used 5.9 vCPU-minutes.", "Of these, the runs added for the analysis of the Fermi level (methods run: r²SCAN) used 7.2 vCPU-minutes.", "A calculation may also rest on runs that weren't added for it."]}}